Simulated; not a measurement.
{"formula": "Mg3BeAl8O16", "space_group": "P6_3mc", "property": "electric field gradients and quadrupole couplings", "method": {"name": "r²SCAN", "program": "dft", "known_error": "In our tests on 74 crystals, 83 quadrupole couplings of various elements lay typically 10% from the measured ones, and within 25% four times in five, though small ones can be far off."}, "notes": ["The gradients are for atoms at rest. Vzz is the tensor's principal value of largest size. A coupling is the size of eQVzz/h, for the isotope's tabulated quadrupole moment Q (Stone, IAEA, INDC(NDS)-0833, 2021). A site's number counts its element's sites in the structure's order.", "The remaining notes are on the crystal's structure and ground state.", "The gap in r²SCAN is typically 20 to 30% too narrow, by our tests."], "caution": "Some of these results are doubtful; see the notes after them.", "structure": {"cell": {"a": 5.68, "c": 18.323}, "sites": [["Mg", "2a", 0, 0, 0], ["Mg", "2a", 0, 0, 0.2008], ["Mg", "2b", "1/3", "2/3", 0.2665], ["Be", "2b", "1/3", "2/3", 0.0038], ["Al", "2b", "1/3", "2/3", 0.4506], ["Al", "2b", "1/3", "2/3", 0.733], ["Al", "6c", 0.1669, 0.8331, 0.8609], ["Al", "6c", 0.4984, 0.5016, 0.1066], ["O", "2a", 0, 0, 0.3088], ["O", "2b", "1/3", "2/3", 0.1615], ["O", "2b", "1/3", "2/3", 0.5483], ["O", "2b", "1/3", "2/3", 0.9165], ["O", "6c", 0.1618, 0.8382, 0.4175], ["O", "6c", 0.1853, 0.8147, 0.0476], ["O", "6c", 0.1857, 0.8143, 0.6657], ["O", "6c", 0.4807, 0.5193, 0.8003]], "relaxed_in": "r²SCAN", "starting_structure": "a measured one from the Crystallography Open Database"}, "values": {"sites": {"Mg1": {"Vzz_1e21_V_per_m2": 1.06, "asymmetry": 0.0, "isotope": "25Mg", "quadrupole_coupling_size_MHz": 5.1, "highest_NQR_line_MHz": 1.53}, "Mg2": {"Vzz_1e21_V_per_m2": 0.43, "asymmetry": 0.0, "isotope": "25Mg", "quadrupole_coupling_size_MHz": 2.05, "highest_NQR_line_MHz": 0.615}, "Mg3": {"Vzz_1e21_V_per_m2": 0.012, "asymmetry": 0.0, "isotope": "25Mg", "quadrupole_coupling_size_MHz": 0.056, "highest_NQR_line_MHz": 0.017}, "Be": {"Vzz_1e21_V_per_m2": -0.162, "asymmetry": 0.0, "isotope": "9Be", "quadrupole_coupling_size_MHz": 0.207, "highest_NQR_line_MHz": 0.103}, "Al1": {"Vzz_1e21_V_per_m2": -0.196, "asymmetry": 0.0, "Vzz_axis": "along c (towards a neighbouring O)", "isotope": "27Al", "quadrupole_coupling_size_MHz": 0.694, "highest_NQR_line_MHz": 0.208}, "Al2": {"Vzz_1e21_V_per_m2": -1.01, "asymmetry": 0.0, "Vzz_axis": "along c", "isotope": "27Al", "quadrupole_coupling_size_MHz": 3.59, "highest_NQR_line_MHz": 1.08}, "Al3": {"Vzz_1e21_V_per_m2": -0.53, "asymmetry": 0.85, "Vzz_axis": "at 46° to its shortest bond (to O)", "isotope": "27Al", "quadrupole_coupling_size_MHz": 1.89, "highest_NQR_line_MHz": 0.513}, "Al4": {"Vzz_1e21_V_per_m2": 1.31, "asymmetry": 0.7, "Vzz_axis": "at 84° to its shortest bond (to O)", "isotope": "27Al", "quadrupole_coupling_size_MHz": 4.63, "highest_NQR_line_MHz": 1.29}, "O1": {"Vzz_1e21_V_per_m2": -0.73, "asymmetry": 0.0, "isotope": "17O", "quadrupole_coupling_size_MHz": 0.45, "highest_NQR_line_MHz": 0.135}, "O2": {"Vzz_1e21_V_per_m2": -1.33, "asymmetry": 0.0, "isotope": "17O", "quadrupole_coupling_size_MHz": 0.821, "highest_NQR_line_MHz": 0.246}, "O3": {"Vzz_1e21_V_per_m2": 2.26, "asymmetry": 0.0, "isotope": "17O", "quadrupole_coupling_size_MHz": 1.4, "highest_NQR_line_MHz": 0.42}, "O4": {"Vzz_1e21_V_per_m2": 0.74, "asymmetry": 0.0, "isotope": "17O", "quadrupole_coupling_size_MHz": 0.458, "highest_NQR_line_MHz": 0.137}, "O5": {"Vzz_1e21_V_per_m2": -3.47, "asymmetry": 0.78, "isotope": "17O", "quadrupole_coupling_size_MHz": 2.15, "highest_NQR_line_MHz": 0.589}, "O6": {"Vzz_1e21_V_per_m2": -1.04, "asymmetry": 0.58, "isotope": "17O", "quadrupole_coupling_size_MHz": 0.646, "highest_NQR_line_MHz": 0.183}, "O7": {"Vzz_1e21_V_per_m2": -1.54, "asymmetry": 0.24, "isotope": "17O", "quadrupole_coupling_size_MHz": 0.954, "highest_NQR_line_MHz": 0.283}, "O8": {"Vzz_1e21_V_per_m2": -1.65, "asymmetry": 0.06, "isotope": "17O", "quadrupole_coupling_size_MHz": 1.02, "highest_NQR_line_MHz": 0.306}}}, "ground_state": {"method": "r²SCAN", "program": "dft", "energy_above_hull_meV_per_atom": 0, "magnetic_order": "none"}, "notes_on_the_results": {"notes": ["By Löwdin's projections, Al2's p orbital along the axis of Vzz holds 0.42 electrons, and the two across it 0.44 each on average; Al3's p orbital along the axis of Vzz holds 0.43 electrons, and the two across it 0.43 each on average; Al4's p orbital along the axis of Vzz holds 0.42 electrons, and the two across it 0.43 each on average. These counts move charge from anions to cations, so they compare only between sites with like neighbours, and to about 0.03 electron. In our tests an imbalance of under 0.2 electron followed the gradient poorly.", "Where the asymmetry is near 1, Vzz's sign and axis say little.", "The remaining notes are on the crystal's structure and ground state.", "Learned potentials relaxed some other structures of this formula and put them higher, and DFT didn't calculate them, so one may still be lower."]}, "run_times": {"this_property": ["r²SCAN single point with electric field gradients (56 atoms, 98 k-points): 18 s on 16 vCPUs (AMD EPYC).", "r²SCAN single point (56 atoms, 98 k-points): 27 s on 16 vCPUs (AMD EPYC).", "Together these used 12 vCPU-minutes."]}}